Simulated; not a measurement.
{"formula": "RhIrPt", "space_group": "P4/nmm", "property": "orbital make-up of the electronic states", "method": {"name": "r²SCAN, with Löwdin's projections of the states", "program": "our DFT code", "known_error": "In our tests on 61 crystals, our DFT code and VASP agreed within 0.05 eV on a centre and 1 point on a share nine times in ten, but another choice of orbitals often changes a share by 10 to 60% of itself, and typically moves a centre by 0.1 eV, or by 0.3 for an early metal's d and 0.7 for a metal's p."}, "notes": ["Our DFT code projects the states on free atoms' orbitals, made orthogonal by Löwdin's method, and our own script averages over energy, so counts and shares are approximate.", "A shell's centre is the mean energy of the middle 80% of its filled states, over all its element's atoms, and its marks are the means around their 10% and 90% points. Its count includes its share of the bonds, so a formally empty shell has one too.", "Energies are from the Fermi level, and states are counted down to −12 eV. A shell may have gaps between its marks, so its centre is a mean and needn't be a level. Weight in a distant band can pull a mark far out, and the centre too.", "Densities of states are of both spins, and are converged to about 5%, except beside narrow peaks and in dips. Those at the Fermi level are averaged over about 0.1 eV, so beside a steep edge they take in its tail.", "The rest of the states lies in shells that aren't named, such as most elements' outer s, or in no orbital, as between the atoms. Most metals' empty p shells aren't projected on, so their neighbours' counts and shares take in part of that weight.", "These states are calculated without spin–orbit coupling, which would split Ir 5d and Pt 5d."], "structure": {"origin_choice": 2, "cell": {"a": 2.721, "c": 11.663}, "sites": [["Rh", "2c", 0.25, 0.25, 0.2423], ["Ir", "2c", 0.25, 0.25, 0.9184], ["Pt", "2c", 0.25, 0.25, 0.5887]], "relaxed_in": "r²SCAN", "starting_structure": "a calculated one from the Alexandria database"}, "values": {"filled_shells": {"Rh 4d": {"electrons_per_atom": 8.2, "centre_eV": -3.11, "lower_mark_eV": -5.9, "upper_mark_eV": -0.6}, "Ir 5d": {"electrons_per_atom": 7.8, "centre_eV": -3.95, "lower_mark_eV": -6.8, "upper_mark_eV": -1.0}, "Pt 5d": {"electrons_per_atom": 8.9, "centre_eV": -3.58, "lower_mark_eV": -6.2, "upper_mark_eV": -0.8}}, "states_at_the_fermi_level_per_eV_per_atom": 1.22, "mean_states_per_eV_per_atom_in_ranges_from_the_fermi_level": {"−1.5 to 0 eV": 1.1, "−0.3 to 0 eV": 1.16, "0 to 0.3 eV": 1.25, "0 to 1.5 eV": 0.91}, "shares_at_the_fermi_level_percent": {"Rh 4d": 41, "Pt 5d": 31, "Ir 5d": 23, "the rest": 5}, "states_at_the_fermi_level_per_eV_per_atom_of_its_element": {"Rh 4d": 1.51, "Ir 5d": 0.85, "Pt 5d": 1.12}}, "ground_state": {"method": "r²SCAN", "program": "our DFT code", "energy_above_hull_meV_per_atom": 3, "magnetic_order": "none"}, "notes_on_the_results": {"notes": ["Within 1.5 eV of the Fermi level the density of states, per eV and atom and averaged over about 0.1 eV, is highest (1.31) at +0.10 eV. Within 1.5 eV of the Fermi level it is lowest (0.29) at the upper end of that range."]}, "run_times": {"this_property": ["Our DFT code, r²SCAN single point with density of states (6 atoms, 507 k-points, 3,456-point k-mesh for the density of states): 33 s on 4 vCPUs (AMD EPYC)."]}}